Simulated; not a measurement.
{"property": "capture of carriers at a defect's level", "host": "monoclinic HfO₂", "formula": "HfO2", "space_group": "P2_1/c", "defect": "Mg on a site of Hf next to a vacancy of O", "symbol": "Mg_Hf–v_O", "level": "(0/-1)", "lies_on": "site 2 of O's 2 kinds (3 Hf at a mean 2.08 Å in the crystal)", "series": ["Capture at the levels of Mg_Hf–v_O in monoclinic HfO₂", "Capture at the (0/-1) level of Mg_Hf in monoclinic HfO₂, alone and with a neighbouring defect", "Capture at the (0/-1) level of v_O in monoclinic HfO₂, alone and with a neighbouring defect"], "method": "Every value is calculated by DFT, and not measured, in our plane-wave PAW DFT code. Each is under its method's name: the screened hybrid HSE06; DD-r²SCAN, which is r²SCAN with a share of 1/ε∞ = 0.22 of unscreened exact exchange; the middle-range hybrid HISS; or plain r²SCAN, whose gap is too narrow. The cell has 144 sites, on r²SCAN's lattice, with one mean-value k-point and smooth cutoffs centred on 510 eV (HSE06 and HISS) and 540 eV (DD-r²SCAN and r²SCAN). Each charge's start came from a search of many sites, shapes and spins in r²SCAN and HSE06, on an earlier build. HSE06 relaxed those starts. To find two states that a downhill path joins, one charge's structure is then given the other charge and relaxed. Each method relaxed both states at those spins, and followed each along the line through the minima, with closed shells kept unpolarised. Lower electronic states were searched for at both minima's structures, and not at the other points. The points take a looser SCF tolerance than the default, which moved a test's energy by under 0.2 meV. Where the carrier leaves its orbital on the defect, the difference of the two curves is extended as a straight line. Levels have Kumagai and Oba's correction (Phys. Rev. B 89, 195205), and count from that method's own band edges. The ions beyond the cell are added, as a second vibration that a point charge displaces, to the relaxation energies, Huang–Rhys factors, light, barriers and cross-sections. Cross-sections follow Alkauskas, Yan and Van de Walle (Phys. Rev. B 90, 075202), on each method's anharmonic curves. All take HSE06's electron–phonon coupling with the bands within 26 meV of the edge, uncorrected for the cell's charge, and a point charge's Sommerfeld factor at HSE06's harmonic mean mass. That analysis is by our own code. There is no spin–orbit coupling, dispersion term, vibrational entropy or narrowing of the gap by vibrations.", "lab_check": {"result": "This kind missed most of the marks that were set before it was compared with measurements. Only its levels passed. The figures are HSE06's, mostly for Si, Ge and GaN, and no gate oxide or silicon nitride was checked.", "levels": "Passed in HSE06 and DD-r²SCAN, and missed in the other two. 55 of 57 were found, and missed by 0.13 eV on average (10% of the gap), and by up to 0.67. DD-r²SCAN's missed by 0.13, HISS's by 0.18 and r²SCAN's by 0.28. Differences within a host missed by 0.14 eV, which is 90% of their mean size, though those over 0.2 eV had the right sign in 93% of pairs. The only three in oxides (Ga₂O₃ and ZnO) were all about 0.4 eV too shallow (34 to 71% of their depth). HSE06's gaps of GaN and AlN are 8% too narrow, and the other hybrids' 5 to 16% too wide. Oxides' gaps may be further off.", "relaxation_energies": "Missed. 20 were too large by 0.17 eV on average (53% of the measured mean), as an offset and not a factor, and the other hybrids' were larger still. In GaN about 0.07 eV of that comes from how the measured ones are defined. Changes within a host were good to 28%, and those over 0.1 eV had the right sign in 96% of pairs. Ten phonon energies were 37% too low, largely as they leave out the ions beyond the cell.", "light": "Missed. All 16 energies were too low, by 0.45 eV on average (17%; DD-r²SCAN's missed by 12% and HISS's by 11%) and by up to 1.3 in ZnO, though changes over 0.2 eV within a host all had the right sign. Ten widths in GaN were within 11% on average, but their order was unreliable.", "cross_sections": "Missed badly. 30 of 44 got a value. The 16 that release under three times their relaxation energy were off by a median factor of 10, and by up to 10⁵. The other 14 were off by a median factor of about 6,000, and by up to 10¹⁰ or more, nearly all too low, as were all 7 at attractive centres.", "barriers": "Missed. The cross-sections' own had a value for only 11, which missed by 0.02 eV on average, or as much as their size. Of the 16 classical barriers on the curves, 8 were under 0.1 eV, and the rest were 0.12 to 2.3 eV. So a high barrier or a small cross-section here doesn't show that the real capture is slow."}, "known_error": "A random sample, of 69 levels of 25 defects, was repeated in HSE06 in a cell about twice as large, at one k-point. In gaps over 2 eV the levels moved by 0.3% of the gap on average, the relaxation energies by 1.5% of their mean and the barriers by 5% of theirs. In narrower gaps those were 1.3%, 7% and 27%, the last mostly in a few cases. Cross-sections typically moved under twofold, but at worst by over 10⁵ (in Ge). By the later, fuller set of those repeats, about one in nine distances between the minima, and one in seven Huang–Rhys factors, moved by 10% or more. Searching 26 crossings in all coordinates changed their barriers by about 20% of their mean, and lowered 5 by over 0.1 eV. In a small cell, VASP's HSE06 repeated 172 sums of the two relaxation energies to 0.3% of their mean in the wider gaps, and to 0.5% in the narrower. In one more it ended in another electronic state, and was 55% higher. A barrier that rests on an extended curve is rough. Searching 61 defects again, with three times the random moves, found a lower state at 7 of their 183 stable charges (4%).", "definitions": "Q is the mass-weighted distance along the straight line from the higher charge's minimum (x = 0) to the lower's (x = 1). A charge's relaxation energy is its energy at the other's structure above its own minimum. Its phonon energy is from the cell's curvature along Q about that minimum, and its Huang–Rhys factor counts the phonons in its relaxation. A barrier on the curves is the least classical energy at which the two states meet, with the carrier at its band's edge. Tunnelling or a crossing off the line can make a real activation energy far lower, and a repulsive centre's field adds to it. Marcus's is (released − λ)²/4λ, for the mean relaxation energy λ, where the two are within twofold. A capture is inverted if it releases more than the final charge's relaxation energy. Light's energies are vertical ones, between the level and that band's edge. They're given where they lie in the gap and both charges keep the carrier on the defect, and don't show that it glows. A width is at half height, for a Gaussian. It takes one vibration along the line for all those in the cell, and so is narrower than they would give wherever soft and stiff ones both take part. A cross-section is for direct capture by many phonons alone, into one final structure, and is the coefficient over √(3kT/m), with the density-of-states mass. It leaves out capture through excited or hydrogen-like states, other vibrations, Auger capture and light, so a real one can be far larger. The carrier is taken to be in its band, though many oxides trap holes by themselves. A host's atom between the sites, with an empty site beside it, has sometimes just swung aside by about 1 Å, with its bonds whole. A small v is a vacancy.", "notes_with_values_in_HSE06_unless_they_name_another_method": ["In this host HSE06 traps a hole with no defect, about 0.11 eV from its band's edge. So a defect binds one only by as much as its level is deeper than that.", "Some of these results are doubtful; see the notes after them."], "band_gap_eV": {"HSE06": 5.72, "DD-r²SCAN": 6.58, "HISS": 6.58, "r²SCAN": 4.59}, "level_above_valence_band_eV": {"HSE06": 4.42, "DD-r²SCAN": 4.82, "HISS": 5.04, "r²SCAN": 3.6}, "distance_between_the_minima_u½Å": {"HSE06": 3.29, "DD-r²SCAN": 3.32, "HISS": 3.33, "r²SCAN": 3.26}, "longest_move_of_an_atom_Å": {"HSE06": 0.16, "DD-r²SCAN": 0.16, "HISS": 0.16, "r²SCAN": 0.16}, "part_of_each_relaxation_energy_from_ions_beyond_the_cell_eV": 0.28, "states": [{"charge": 0, "net_spin_μB": 0, "structure_in_HSE06": "One Mg lies on a 7-fold site of Hf, with 6 O at 2.03 to 2.28 Å. A 3-fold site of O is empty, 2.30 Å from the Mg.", "relaxation_energy_eV": {"HSE06": 1.22, "DD-r²SCAN": 1.26, "HISS": 1.3, "r²SCAN": 1.16}, "phonon_energy_meV": {"HSE06": 27, "DD-r²SCAN": 27, "HISS": 28, "r²SCAN": 26}, "Huang_Rhys_factor": {"HSE06": 38.0, "DD-r²SCAN": 39.0, "HISS": 40.0, "r²SCAN": 37.0}}, {"charge": -1, "net_spin_μB": 1, "structure_in_HSE06": "One Mg lies on a 7-fold site of Hf, with 6 O at 2.02 to 2.33 Å. A 3-fold site of O is empty, 2.24 Å from the Mg.", "relaxation_energy_eV": {"HSE06": 1.16, "DD-r²SCAN": 1.21, "HISS": 1.25, "r²SCAN": 1.08}, "phonon_energy_meV": {"HSE06": 27, "DD-r²SCAN": 27, "HISS": 28, "r²SCAN": 26}, "Huang_Rhys_factor": {"HSE06": 36.0, "DD-r²SCAN": 37.0, "HISS": 38.0, "r²SCAN": 34.0}}], "electron_capture": {"reaction": "Mg_Hf–v_O(0) + e⁻ → Mg_Hf–v_O(-1)", "centre": "neutral", "energy_released_eV": {"HSE06": 1.29, "DD-r²SCAN": 1.76, "HISS": 1.54, "r²SCAN": 0.98}, "barrier_rests_on_an_extended_curve_in": "HSE06", "barrier_on_the_curves_eV": {"HSE06": 0.0, "DD-r²SCAN": 0.07, "HISS": 0.02, "r²SCAN": 0.0}, "Marcus's_barrier_eV": {"HSE06": 0.0, "DD-r²SCAN": 0.06, "HISS": 0.01, "r²SCAN": 0.0}, "emitted_light_eV": {"HSE06": 0.14, "DD-r²SCAN": 0.55, "HISS": 0.29}, "absorbed_light_that_frees_the_carrier_eV": {"HSE06": 2.51, "DD-r²SCAN": 3.02, "HISS": 2.84, "r²SCAN": 2.14}, "direct_multiphonon_cross_section_at_300_K_cm²": {"HSE06": 2.3e-15, "DD-r²SCAN": 3.9e-16, "HISS": 1.6e-15, "r²SCAN": 2.3e-15}, "its_range_among_the_hybrids_in_decades": 0.8, "in_HSE06": {"coupling_eV_per_u½Å": 0.0093, "coupling_taken_at": "Mg_Hf–v_O(-1)", "Sommerfeld_factor_at_300_K": 1.0, "coefficient_at_300_K_cm³_per_s": 2.2e-08, "cross_section_cm²": {"150 K": 3.5e-15, "450 K": 1.7e-15}, "its_activation_energy_near_300_K_eV": -0.02}}, "hole_capture": {"reaction": "Mg_Hf–v_O(-1) + h⁺ → Mg_Hf–v_O(0)", "centre": "attractive", "energy_released_eV": {"HSE06": 4.42, "DD-r²SCAN": 4.82, "HISS": 5.04, "r²SCAN": 3.6}, "barrier_on_the_curves_eV": {"DD-r²SCAN": "over 2.5", "HISS": "over 2.5"}, "Marcus's_barrier_eV": {"HSE06": 2.21, "DD-r²SCAN": "over 2.5", "HISS": "over 2.5", "r²SCAN": 1.38}, "emitted_light_eV": {"HSE06": 3.21, "DD-r²SCAN": 3.56, "HISS": 3.74, "r²SCAN": 2.45}, "its_width_at_0_K_eV": {"HSE06": 0.52, "DD-r²SCAN": 0.53, "HISS": 0.53, "r²SCAN": 0.51}, "absorbed_light_that_frees_the_carrier_eV": {"HSE06": 5.58, "DD-r²SCAN": 6.03, "HISS": 6.29}, "doubts_on_the_cross_section": "In HSE06 the capture releases over three times its relaxation energy, where one vibration gives far too little, and other routes usually take over. An attractive centre often captures much faster through its hydrogen-like states.", "direct_multiphonon_cross_section_at_300_K_cm²": {"HSE06": "under 1e-24", "DD-r²SCAN": "under 1e-24", "HISS": "under 1e-24", "r²SCAN": "under 1e-24"}, "in_HSE06": {"coupling_eV_per_u½Å": 0.0098, "coupling_taken_at": "Mg_Hf–v_O(0)", "Sommerfeld_factor_at_300_K": 15.0}}, "agreement_between_methods": {"the_level_lies": {"in the gap's upper half": "HSE06, DD-r²SCAN, HISS and r²SCAN"}, "the_lower_barrier_on_the_curves_is": {"the electron's": "HSE06, DD-r²SCAN, HISS and r²SCAN"}, "the_electron's_capture_is": {"inverted": "HSE06, DD-r²SCAN and HISS", "not inverted": "r²SCAN"}, "the_hole's_capture_is": {"inverted": "HSE06, DD-r²SCAN, HISS and r²SCAN"}, "range_of_λ_among_the_hybrids_as_percent_of_its_mean": 7}, "atoms_in_HSE06": {"orbital_that_takes_the_carrier": "By Löwdin's projections at x = 0.5 and one k-point, which can make like atoms differ, it has 42% on Hf1 (mostly d) and 29% on Hf2 (mostly d), and 3% on the half of the atoms that is furthest from the defect.", "bonds_and_near_distances_that_change_most_Å_from_0_to_-1": ["Hf2–Hf1 3.630 → 3.388", "Hf1–Mg1 4.354 → 4.149", "Hf2–Mg1 3.788 → 3.639", "Hf4–O7 2.164 → 2.062", "Hf1–O12 2.117 → 2.220", "Hf3–O6 2.251 → 2.165", "Hf1–O11 2.018 → 2.100", "Hf2–O13 2.034 → 2.108", "Hf2–O10 2.165 → 2.233"], "shortest_distances_between_a_vacancy's_neighbours_Å": ["Hf–Hf 3.63 → 3.39 (3.31 in the perfect crystal)", "Hf–Mg 3.79 → 3.64 (3.41 in the perfect crystal)", "Hf–Mg 4.35 → 4.15 (3.91 in the perfect crystal)"], "columns": "atom | place at x = 0, in Å from the defect's middle | move to x = 1, in Å | moments at x = 0 and 1, in μB | Bader charges likewise", "nearest_atoms": ["Mg1 | 0.64 -0.87 -0.41 | -0.05 0.05 0.02 | 0.00 0.07 | 1.76 1.76", "O1 | -1.23 -1.66 -0.51 | 0.00 -0.04 -0.03 | 0.00 0.01 | -1.41 -1.41", "O2 | 1.68 -2.25 -1.53 | -0.01 0.01 0.01 | 0.00 0.00 | -1.44 -1.43", "O3 | 1.24 -2.16 1.13 | -0.02 0.01 0.01 | 0.00 0.00 | -1.43 -1.43", "O4 | -0.28 0.18 -1.98 | 0.03 -0.07 -0.10 | 0.00 0.02 | -1.41 -1.41", "O5 | 2.19 0.47 -1.33 | -0.01 0.01 0.00 | 0.00 0.00 | -1.43 -1.44", "Hf1 | -2.56 2.04 0.10 | 0.14 -0.06 0.05 | 0.00 0.36 | 2.72 2.39", "O7 | -1.58 2.51 1.88 | -0.04 0.08 0.11 | 0.00 0.03 | -1.39 -1.40", "O8 | -1.16 3.32 -0.62 | 0.00 0.07 0.02 | 0.00 0.01 | -1.37 -1.38", "O9 | -1.06 0.04 2.97 | -0.01 -0.02 0.02 | 0.00 0.01 | -1.37 -1.38", "Hf3 | 2.28 -1.08 2.69 | 0.00 0.01 0.00 | 0.00 0.01 | 2.77 2.77", "O10 | 1.24 0.49 3.97 | -0.01 -0.01 -0.01 | 0.00 0.01 | -1.41 -1.41", "O11 | -3.96 3.10 1.10 | 0.02 -0.02 0.01 | 0.00 0.01 | -1.38 -1.40", "O12 | -3.54 3.03 -1.50 | 0.03 -0.02 0.00 | 0.00 0.01 | -1.40 -1.41", "O13 | 0.78 3.01 3.76 | -0.03 -0.01 -0.03 | 0.00 0.01 | -1.40 -1.40", "Hf4 | -2.76 4.10 2.74 | -0.02 0.01 0.01 | 0.00 0.01 | 2.78 2.77"]}, "curves_in_HSE06": {"columns": "x | Q in u½Å | the cell's energy in eV above its own minimum, of Mg_Hf–v_O(0) | of Mg_Hf–v_O(-1). Brackets mark a point that the curve leaves out, as one charge's electrons are changing their state there or before it, and a dash one that wasn't obtained.", "points": ["-1.64 | -5.41 | 2.603 | –", "-1.21 | -3.98 | 1.402 | –", "-0.80 | -2.62 | 0.602 | (2.041)", "-0.39 | -1.27 | 0.141 | (1.572)", "0.00 | 0.00 | 0.000 | 0.873", "0.25 | 0.82 | 0.059 | 0.501", "0.50 | 1.65 | 0.235 | 0.227", "0.75 | 2.47 | 0.526 | 0.058", "1.00 | 3.29 | 0.932 | 0.000", "1.39 | 4.58 | 1.800 | 0.145", "1.80 | 5.91 | 2.976 | 0.606", "2.20 | 7.24 | 4.449 | 1.406", "2.62 | 8.63 | 6.271 | 2.607"]}, "host_crystal": {"primitive_cell_Å": ["5.1136 0.0000 -0.0068", "0.0000 5.1816 0.0000", "-0.8647 0.0000 5.2237"], "supercell_matrix": [[-1, 2, -1], [1, 2, 1], [2, -1, -1]], "nearest_image_Å": 12.4, "means_over_directions_in_r²SCAN": {"optical_permittivity": 4.55, "static_permittivity": 17.6, "mean_longitudinal_optical_phonon_meV": 83}, "masses_of_one_band_and_valley_in_HSE06": {"electron": {"density_of_states": 1.6, "harmonic_mean": 1.3}, "hole": {"density_of_states": 3.1, "harmonic_mean": 2.7}}}, "notes_on_the_results": {"notes_with_values_in_HSE06_unless_they_name_another_method": ["This Mg_Hf–v_O(0) lies 0.04 eV above the lowest that was found at that charge. The level between the two charges' lowest states is at 4.47 eV from the valence band's edge.", "When the lowest Mg_Hf–v_O(0) was given an electron, it relaxed to a state 0.12 eV above the lowest Mg_Hf–v_O(-1)."]}, "run_times": ["HSE06 relaxation and search for lower electronic states in our DFT code, 4 runs (143 atoms): 29 to 65 s each on one H100.", "HSE06 in our DFT code: both charges' relaxations, the points of both curves, and the searches for lower electronic states (143 atoms): 232 s on one H100.", "HSE06 relaxation of the perfect supercell, and band edges in the primitive cell, in our DFT code (144 atoms): 19 s on one H200.", "HSE06 electron–phonon couplings with the band edges in our DFT code (143 atoms): 166 s on one H100.", "DD-r²SCAN in our DFT code: both charges' relaxations, the points of both curves, and the searches for lower electronic states (143 atoms): 266 s on one H100.", "DD-r²SCAN relaxation of the perfect supercell, and band edges in the primitive cell, in our DFT code (144 atoms): 17 s on one H200.", "HISS in our DFT code: both charges' relaxations, the points of both curves, and the searches for lower electronic states (143 atoms): 290 s on one H100.", "HISS relaxation of the perfect supercell, and band edges in the primitive cell, in our DFT code (144 atoms): 49 s on one H200.", "r²SCAN in our DFT code: both charges' relaxations, the points of both curves, and the searches for lower electronic states (143 atoms): 1,174 s on 32 vCPUs (AMD EPYC 9755).", "r²SCAN relaxation of the perfect supercell, and band edges in the primitive cell, in our DFT code (144 atoms): 20 s on 32 vCPUs (AMD EPYC)."]}